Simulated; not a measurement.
{"formula": "IrSb3", "space_group": "Im-3", "property": "the paramagnet's gap, local moments and mass enhancement, from its d electrons' repulsion", "method": {"name": "DFT+DMFT, starting from the crystal as relaxed in r²SCAN", "program": "w2dynamics 1.1.5; Quantum ESPRESSO 7.5; TRIQS 4.0.2", "settings": {"double_counting": "fixed", "kelvin": 600, "anion_u": true}, "run_in": "r²SCAN+DMFT at 600 K with a fixed double counting", "by_quantity": ["band gap: r²SCAN+DMFT at 600 K with a fixed double counting, paramagnetic"], "in_general": "Dynamical mean-field theory solves open d shells' density–density repulsion by quantum Monte Carlo, without magnetic order, spin–orbit coupling or correlations between atoms. It starts from DFT, with a fixed U lowering anions' p levels. U is from linear response (±0.5 eV), and J 70% of the atom's. Gaps are mostly within 1 eV of measurement (Fe₂O₃'s is nearly doubled), γ within about threefold. Some Mott insulators stay metallic. Its bands are r²SCAN's, or PBEsol's if that loop fails, lets a d count run away or loses a high spin. In our tests its gaps on r²SCAN's and PBEsol's bands differed by up to about 0.8 eV, either way. On r²SCAN's its γ was lower in 9 of 10 metals, typically by 15%, and so further below measurement in 8. On r²SCAN's bands over a third of the high-spin oxides of Mn, Fe and Co didn't settle, and so got no values. On PBEsol's, the fluoride MnF₂'s gap is 2 to 4 eV too narrow. Quantum ESPRESSO gives the bands and U. TRIQS gives the orbitals and lattice sums, and w2dynamics the Monte Carlo, which TRIQS repeats. Our own scripts run the loop, fit the self-energy, and derive gaps, masses and γ.", "caveats": ["A broad band may give none, though it holds many states. The gap is found from a self-energy that is continued from imaginary frequencies, so gaps that differ by under about 0.4 eV may differ only by noise.", "Hund's coupling, the double counting and the use of a U on anions were chosen here to suit measured gaps, masses and heat capacities, perhaps including this crystal's."]}, "values": {"paramagnet's_state_by_DMFT_(insulator_semimetal_bad_metal_damped_metal_or_Fermi_liquid)": "insulator", "paramagnet's_gap_by_DMFT_in_eV": 0.4, "magnetic_ions'_share_of_the_states_at_the_poorer_edge_of_the_gap_by_DMFT_taken_as_0_if_there_is_no_gap_or_a_wide_band_sets_it_in_%": 0, "mass_enhancement_by_DMFT": null, "electronic_heat_capacity_coefficient_γ_by_DMFT_per_formula_unit_in_mJ/(mol_K²)": null, "paramagnet's_largest_lasting_local_moment_along_one_axis_by_DMFT_in_μB": 0, "largest_instantaneous_local_moment_along_one_axis_by_DMFT_in_μB": 1.21}, "structure": {"cell": {"a": 9.327}, "sites": [["Ir", "8c", 0.25, 0.25, 0.25], ["Sb", "24g", 0, 0.1534, 0.3397]], "relaxed_in": "r²SCAN", "starting_structure": "a measured one from the Crystallography Open Database"}, "notes_on_the_results": {"notes": ["DFT+DMFT of the paramagnet at 600 K, by w2dynamics and TRIQS on Quantum ESPRESSO's r²SCAN bands without spin (with a GGA's pseudopotentials). The p levels are lowered by a fixed U, from linear response in other compounds: 2 eV on Sb. The d shells have U from linear response in PBEsol and J at 70% of the free atom's: 4.5 and 0.60 eV for Ir. Spin–orbit coupling is left out, though in Ir it can decide the state. The double counting is fixed at the bands' own d counts, which holds the shells near those, in place of the density's feedback.", "The paramagnet is an insulator, with a gap of 0.4 eV, where the bands have a gap of 0.4 eV. A wide band with few states sets that gap. The main bodies of states begin 1.3 eV apart, and are 14% Ir d on the filled side and 27% Ir d on the empty one.", "Ir's d shell holds 8.24 electrons with its share of the bonds (8.16 in the bands), and that number fluctuates by ±0.90. Electrons in each orbital, lowest level first: t₂g 1.85 × 2; t₂g 1.83; eg 1.36 × 2.", "Ir's moment is 1.21 μB at any instant, as a root mean square along one axis, and 0.00 μB of that lasts rather than being screened. Its d states peak at about −3.0 and +1.0 eV from the middle of the gap. Peaks that lie over 1 eV away are rough, and may merge. A broad band may give none, though it holds many states. The gap is found from a self-energy that is continued from imaginary frequencies, so gaps that differ by under about 0.4 eV may differ only by noise."]}, "run_times": {"this_calculation": ["Quantum ESPRESSO, DFPT@PBEsol linear-response Hubbard U with its ground state (16 atoms, 1 perturbed atom, coarse k- and q-meshes): 2.5 min on 16 vCPUs (AMD EPYC)."]}}